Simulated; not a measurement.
{"formula": "Zr6C4P", "space_group": "Cmcm", "property": "optical response and colour of a metal", "method": {"name": "r²SCAN", "program": "dft", "known_error": "In our tests on 21 metals, its reflectance near 633 nm missed the measured one by 4 percentage points in the median, but by 19 to 28 in copper, TiN and AuAl₂, and in an earlier test by 38 in VN."}, "notes": ["The spectrum is that of independent particles, without local fields or spin–orbit coupling. The free electrons' damping isn't calculated, but taken as 0.1 eV. The transitions between bands are smeared by 0.1 eV, and their lifetimes, which would smooth peaks and dips, are left out.", "A reflectance is a flat surface's at normal incidence, and the colour is that of its mirror reflection in daylight. They and ε are means over polarisations. The film is free-standing and has that mean ε, and the sunlight is AM1.5G. The sphere is far smaller than the wavelength, and a value for a range is a mean over photon energy.", "The lowest plasmon is taken as the first energy at which ε₁ rises through zero with an ε₂ under 2, or under 5 if that zero is sharp. The strongest peak of energy loss can lie far higher. Over 8 eV ε₁ often grazes zero, so the plasmon can be many eV wide, and another zero could have counted. Its energy hasn't been tested against measurement."], "structure": {"cell": {"a": 3.405, "b": 11.097, "c": 17.319}, "sites": [["Zr", "4a", 0, 0, 0], ["Zr", "4c", 0, 0.1599, 0.25], ["Zr", "8f", 0, 0.2747, 0.5784], ["Zr", "8f", 0, 0.4606, 0.1534], ["C", "8f", 0, 0.0897, 0.1246], ["C", "8f", 0, 0.3611, 0.0406], ["P", "4c", 0, 0.8372, 0.25]], "relaxed_in": "r²SCAN", "starting_structure": "a guess, made by putting other elements into a known structure and scaling its cell"}, "values": {"unscreened_plasma_energy_of_free_electrons_eV": 2.57, "least_unscreened_plasma_energy_over_polarisations_eV": 1.57, "polarisation_of_plasmon_and_onset": "along b", "lowest_plasmon_eV": 19.18, "interband_onset_eV": null, "reflectance_percent": {"450 nm": 43, "550 nm": 44, "633 nm": 44, "650 nm": 45}, "permittivity_at_633_nm": {"ε1": 5.8, "ε2": 15}, "interband_ε2": {"0.5 eV": 44, "0.75 eV": 36, "1 eV": 28, "1.25 eV": 23, "1.5 eV": 17, "2 eV": 15, "3 eV": 13, "5 eV": 9.4}, "colour_CIELAB": {"L*": 72, "a*": -1, "b*": 0, "C*": 1}, "sunlight_absorbed_by_an_opaque_piece_percent": 51, "daylight_through_a_10_nm_film_percent": 29, "width_of_hyperbolic_range_eV": 0.0, "absorption_of_a_small_sphere_in_water_um2_per_um3": {"400 to 700 nm": 14, "700 to 1350 nm": 6.3}, "mean_interband_ε2_from_800_to_2500_nm": 29}, "ground_state": {"method": "r²SCAN", "program": "dft", "energy_above_hull_meV_per_atom": 0, "magnetic_order": "none"}, "notes_on_the_results": {"notes": ["The free electrons' plasma energy is 2.57 eV (2.9 along a, 3.0 along b and 1.6 along c). The plasmon is given for light polarised along b, where the crystal conducts best. That polarisation's ε₁ first rises through zero at 0.63 eV, but with an ε₂ of 43 that is too damped to count as a plasmon. The lowest zero that is sharp, or has little loss, is the plasmon at 19.18 eV.", "For light polarised along b, the ε₂ of the transitions between bands is already over 1 at 0.3 eV, the lowest energy that is looked at, so no onset is given. A clear window, in which it stays under 1 just above the plasmon, is looked for only where the plasmon lies under 5 eV.", "At 633 nm, depending on the polarisation, it reflects 47% along a, 41% along b and 45% along c, a contrast of 5 points by the unrounded values.", "The absorption of a small sphere of it in water has no strong, clear peak between 0.5 and 5 eV, but rises to 44 μm² per μm³ by 5 eV. The sphere's plasmon needs ε₁ near −3.5 and a small ε₂.", "From 0.80 eV to 1.46 eV, ε₁ is negative for one polarisation and positive for another, and that is the widest of several such stretches. But to count as hyperbolic it has to be larger in size than ε₂ in both, and no such range is 0.05 eV wide. Within that stretch it comes nearest at 1.32 eV, where ε is 3.3 + 24i along a, −2.0 + 20i along b and 6.3 + 20i along c."]}, "run_times": {"this_property": ["r²SCAN single point with independent-particle optics (22 atoms, 216 k-points, 108-point k-mesh for the optics, 254 bands, k·p interpolation between the k-points): 60 s on 16 vCPUs (AMD EPYC)."]}}